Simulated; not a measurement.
{"formula": "La4AuTe2Se", "space_group": "P2/m", "property": "Mössbauer parameters", "of": {"nucleus": "197Au"}, "method": {"name": "r²SCAN+rVV10", "program": "dft", "known_error": "Those of linear gold(I) were 11 to 38% too small, and those of square-planar gold(III) up to 1.9 mm/s off, most of all where the measured one is near zero."}, "notes": ["Spin–orbit coupling is left out, which can move the gradients at and beside Au and Te. In our tests it moved some heavy elements' by next to nothing, and Bi's in Bi₂Se₃ by over half.", "The line was fitted to shifts from −1.47 to +2.45 mm/s, so one outside that range may be further off."], "structure": {"cell": {"a": 7.786, "b": 4.35, "c": 7.861, "beta": 108.88}, "sites": [["La", "2m", 0.2585, 0, 0.7668], ["La", "2n", 0.2372, 0.5, 0.2276], ["Au", "1a", 0, 0, 0], ["Te", "1f", 0, 0.5, 0.5], ["Te", "1g", 0.5, 0, 0.5], ["Se", "1e", 0.5, 0.5, 0]], "relaxed_in": "r²SCAN+rVV10", "starting_structure": "a calculated one from the Alexandria database"}, "values": {"sites": {"Au": {"isomer_shift_mm_per_s": null, "quadrupole_splitting_mm_per_s": -3.14, "Vzz_1e21_V_per_m2": -27.0, "asymmetry": 0.77, "Vzz_axis": "towards a neighbouring La"}}}, "ground_state": {"method": "r²SCAN+rVV10", "program": "dft", "energy_above_hull_meV_per_atom": 23, "magnetic_order": "none"}, "notes_on_the_results": {"notes": ["The parameters are for atoms at rest. Velocities are for the γ ray of 77.3 keV. The splitting has the sign of eQVzz, for the ground level's tabulated quadrupole moment Q of +547 mb (Stone, IAEA, INDC(NDS)-0833, 2021).", "At Au the isomer shift comes out as +8.51 mm/s.", "By Löwdin's projections in the DFT code, Au's d orbitals hold 9.52 electrons, and dxy + dx²−y² − (dxz + dyz)/2 − dz² is −0.01, with z along the axis of Vzz. These counts move charge from anions to cations, so they compare only between sites with like neighbours, and to about 0.03 electron. A positive imbalance makes Vzz more positive, but uneven p orbitals, which aren't counted, often outweigh it.", "The isomer shift is against a source in Pt, from the density at the nucleus by a straight line that is fitted to the measured shifts of 12 sites. It misses those by nearly a fifth of their range, so the shift isn't given as a value."]}, "run_times": {"this_property": ["r²SCAN+rVV10 single point with electric field gradients (8 atoms, 1,620 k-points): 1.8 min on 16 vCPUs (Intel Xeon).", "r²SCAN+rVV10 single point with electric field gradients on a coarser k-mesh as a check (8 atoms, 768 k-points): 2.5 min on 4 vCPUs (Intel Xeon).", "r²SCAN+rVV10 single point (8 atoms, 336 k-points): 23 s on 16 vCPUs (AMD EPYC).", "Together these used 45 vCPU-minutes."]}}